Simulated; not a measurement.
{"formula": "YPt2Zn9", "space_group": "I4_1/amd", "property": "electric field gradients and quadrupole couplings", "method": {"name": "r²SCAN", "program": "dft", "known_error": "These runs use's own PAW data, which differ from the ground state's."}, "notes": ["The gradients are for atoms at rest. Vzz is the tensor's principal value of largest size. A coupling is the size of eQVzz/h, for the isotope's tabulated quadrupole moment Q (Stone, IAEA, INDC(NDS)-0833, 2021). A site's number counts its element's sites in the structure's order.", "Spin–orbit coupling is left out, which can move the gradients at and beside Pt. In our tests it moved some heavy elements' by next to nothing, and Bi's in Bi₂Se₃ by over half.", "We haven't compared a gradient at Pt with measurement, so the known error doesn't cover it."], "caution": "Some of these results are doubtful; see the notes after them.", "values": {"sites": {"Y": {"Vzz_1e21_V_per_m2": -0.46, "asymmetry": 0.0}, "Pt": {"Vzz_1e21_V_per_m2": 10.3, "asymmetry": 0.66, "Vzz_axis": "towards a neighbouring Zn"}, "Zn1": {"Vzz_1e21_V_per_m2": 2.63, "asymmetry": 0.0, "isotope": "67Zn", "quadrupole_coupling_size_MHz": 7.75, "highest_NQR_line_MHz": 2.32}, "Zn2": {"Vzz_1e21_V_per_m2": 3.52, "asymmetry": 0.95, "isotope": "67Zn", "quadrupole_coupling_size_MHz": 10.4, "highest_NQR_line_MHz": 2.77}}}, "structure": {"origin_choice": 2, "cell": {"a": 10.449, "c": 6.845}, "sites": [["Y", "4a", 0, 0.75, 0.125], ["Pt", "8d", 0, 0, 0.5], ["Zn", "4b", 0, 0.25, 0.375], ["Zn", "32i", 0.121, 0.0428, 0.1755]], "relaxed_in": "r²SCAN", "starting_structure": "a calculated one from the Alexandria database"}, "ground_state": {"method": "r²SCAN", "program": "dft", "energy_above_hull_meV_per_atom": 22, "magnetic_order": "none"}, "notes_on_the_results": {"notes": ["At Pt, a coarser mesh of k-points changes the gradient by 8%.", "By Löwdin's projections in the DFT code, Pt's d orbitals hold 9.37 electrons, and dxy + dx²−y² − (dxz + dyz)/2 − dz² is −0.01, with z along the axis of Vzz. These counts move charge from anions to cations, so they compare only between sites with like neighbours, and to about 0.03 electron. A positive imbalance makes Vzz more positive, but uneven p orbitals, which aren't counted, often outweigh it.", "The gradient at Pt is what is left of large parts that cancel.", "At Y, Zn1 and Zn2, a coarser mesh of k-points may change the gradient by up to a quarter, or by 0.04 × 10²¹ V/m² where it is small.", "Where the asymmetry is near 1, Vzz's sign and axis say little."]}, "run_times": {"this_property": ["r²SCAN single point with electric field gradients (24 atoms, 500 k-points): 2.4 min on 4 vCPUs (Intel Xeon).", "r²SCAN single point with electric field gradients on a coarser k-mesh as a check (24 atoms, 256 k-points): 37 s on 4 vCPUs (Intel Xeon).", "r²SCAN single point (24 atoms, 256 k-points): 32 s on 16 vCPUs (Intel Xeon).", "Together these used 21 vCPU-minutes."]}}